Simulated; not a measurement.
{"material": "amorphous HfO₂", "defect": "interstitial Co", "method": "These results are calculated by density functional theory, in the hybrid HSE06 unless a key names another functional. The film is modelled by 6 periodic cells, with no surface, which were chosen from 12 for a low energy and a wide gap. First the learned potential PET-MAD-S 1.6 quenched them from the melt at about 70 K/ps, with springs to keep hot anions from pairing. r²SCAN then aged each by keeping whichever of over 100 local disturbances lowered it, and r²SCAN+rVV10 relaxed it to zero stress. Plain r²SCAN then relaxed its atoms once more. Each site is a random hollow of a cell. The film only relaxes about the defect, and isn't melted or annealed with it, so an impurity that was there during growth may be bonded otherwise. The search can move the defect by a bond or more, and to another place at each charge. Our plane-wave PAW DFT code relaxed each charge at fixed volume and spin, first in r²SCAN (500 eV) from distorted starts and from the neighbouring charges' structures, and then in HSE06 (450 eV) from the best of those, and at some sites also from the bond that two holes make in the cell with nothing added, at Γ. Spin–orbit coupling and zero-point motion are left out. Charged cells have Kumagai and Oba's correction, and vertical levels that of Gake et al., both in our own code, with the film's dielectric constants from perturbation theory in r²SCAN, at Γ in one to three of its cells. A carrier that is trapped away from the defect gets a point charge of its own, even in a neutral cell. Where such a neutral has one pair and no spin, the defect's point charge is shifted by the dipole of the ions' moves. With a distant carrier the correction is rough, and can be off by more than the error stated below.", "known_error": "In our tests, mostly on vacancies, H and main-group guests in oxides and nitrides, a site's thermodynamic level in HSE06 moved by 0.05 eV in VASP at the same structures (root mean square), by 0.2 in a cell four times as large, and by 0.2 with 60% more starts, which moved a mean of six sites by 0.1. Most hardly moved, and a few by 1 eV or more. Those starts moved HSE06's vertical levels by 0.4 eV, and formation energies in both HSE06 and r²SCAN by 0.2, apart from two sites in Si₃N₄. Where we compared them, HSE06's gaps of such cells lay from about 1.5 eV under measured ones (SiO₂ and AlN) to about 1 over (Nb₂O₅), so whether a level near an edge is in a real film's gap isn't settled.", "check_against_measurements": "In HSE06, eleven vertical levels in amorphous oxides were 0.9 eV from measured absorption, photoemission and detrapping energies (root mean square), which misses our bar of 0.6, though an absorption also has the attraction that these leave out. The error in a change was 1.2 eV, against 2.1 for predicting none. HSE06's thermodynamic levels in two silicate glasses failed against redox potentials in melts: under 80% of pairs were in order, and changes were worse than predicting none. A melt compensates each charge and these cells don't, and the errors follow the defect's charge, by about 1 eV for each unit.", "definitions": "A level is the Fermi level at which two relaxed charges are equal in energy, whatever barrier lies between them. A vertical level keeps the atoms of its first charge, and has no attraction between electron and hole. Each method's edges are its own highest filled and lowest empty levels of the same cell with nothing added. They can be tail states, and they and the film's own traps can lie on the miscoordinated atoms that a fast quench leaves. U is the level at which a charge gains an electron less that at which it loses one. It is given only at sites where every carrier is on or beside the defect, and the spin on the Co changes in both steps with no bond between anions made or broken, so its mean needn't be the difference of the mean levels. A carrier counts as spread if under about half of it lies in a sphere of 15 atoms' volume. So small a cell can't hold a shallow, hydrogen-like state. A state with no unpaired electron is spin-restricted. Each method has its own state of each charge, which is the lowest that it found before any correction, except that one with a spread carrier has to be 0.7 eV lower to count, and one with a carrier trapped elsewhere 0.5 eV. Charges that weren't tried can be lower, as the film itself can trap further carriers. A bond is any contact within 0.45 Å of the covalent radii's sum that no third atom bridges at over 80°. But two cations, or two anions, that have two N or O neighbours in common count as bonded only if they share a filled orbital near the gap. Formation energies have the Fermi level at the method's own valence edge, and exchange atoms with fcc Co. They leave out what the glass itself gained, where undoing the defect shows a gain. If the Co held all the change, its formal valence would be the charge. An atom's spin or share is that in its Voronoi cell. Where a state lists contacts between the film's cations, two that have an N or O neighbour in common appear only if they share a filled orbital near the gap. A real bond can be missing from that list.", "charges_tried": ["+4", "+3", "+2", "+1", "0"], "site": "4 of 6", "place_angstrom": [0.0, 3.05, 8.73], "the_host_cells_atoms_by_number_of_bonds_in_r2scan": {"Hf": {"5": 1, "6": 12, "7": 23}, "O": {"2": 1, "3": 48, "4": 23}}, "structure_before_relaxing_made_from_the_r2scan_host": {"lattice_angstrom": [[10.731, 0.354, -0.204], [0.352, 11.184, -0.263], [-0.196, -0.263, 11.079]], "positions_angstrom": {"Hf1": [8.15, 4.39, 10.36], "Hf2": [6.52, 8.17, 0.96], "Hf3": [5.05, 9.75, 4.28], "Hf4": [5.68, 4.62, 1.51], "Hf5": [9.13, 2.59, 6.93], "Hf6": [9.93, 0.0, 9.22], "Hf7": [9.82, 0.9, 3.98], "Hf8": [9.76, 9.43, 1.29], "Hf9": [4.0, 7.22, 2.78], "Hf10": [4.37, 0.43, 7.4], "Hf11": [1.1, 4.89, 3.71], "Hf12": [6.21, 9.71, 9.57], "Hf13": [2.88, 9.16, 7.96], "Hf14": [6.88, 1.65, 9.15], "Hf15": [8.8, 4.62, 2.67], "Hf16": [0.75, 5.02, 8.54], "Hf17": [2.84, 2.95, 1.49], "Hf18": [4.22, 3.53, 9.6], "Hf19": [8.93, 1.56, 1.19], "Hf20": [5.09, 0.73, 1.25], "Hf21": [7.72, 10.66, 6.11], "Hf22": [0.79, 6.07, 0.69], "Hf23": [3.02, 6.62, 5.92], "Hf24": [1.5, 8.84, 3.81], "Hf25": [3.48, 6.77, 10.52], "Hf26": [1.32, 0.41, 6.57], "Hf27": [8.81, 7.66, 9.38], "Hf28": [3.44, 3.35, 5.3], "Hf29": [8.58, 8.11, 4.08], "Hf30": [6.67, 1.88, 3.67], "Hf31": [6.2, 4.93, 4.94], "Hf32": [9.03, 5.56, 6.01], "Hf33": [1.25, 0.03, 1.23], "Hf34": [10.7, 8.42, 6.75], "Hf35": [1.67, 1.64, 9.66], "Hf36": [5.88, 6.75, 8.15], "O37": [5.63, 9.95, 0.49], "O38": [5.1, 6.67, 1.01], "O39": [7.47, 6.11, 9.5], "O40": [10.81, 1.42, 2.28], "O41": [2.19, 3.48, 8.79], "O42": [7.95, 0.95, 5.09], "O43": [9.07, 11.05, 2.36], "O44": [10.54, 1.93, 5.62], "O45": [8.76, 2.49, 3.21], "O46": [7.03, 6.04, 6.59], "O47": [2.13, 6.72, 3.82], "O48": [0.91, 9.97, 7.49], "O49": [4.83, 2.74, 2.04], "O50": [7.5, 5.55, 1.09], "O51": [7.88, 6.13, 4.14], "O52": [3.53, 10.28, 5.97], "O53": [2.49, 0.38, 8.3], "O54": [5.38, 7.78, 9.98], "O55": [5.5, 0.1, 5.78], "O56": [1.67, 4.58, 1.75], "O57": [1.22, 2.21, 0.44], "O58": [6.34, -0.13, 8.14], "O59": [2.55, 7.16, 1.2], "O60": [5.06, 2.26, 8.2], "O61": [8.18, 8.28, 2.1], "O62": [4.12, 7.58, 7.42], "O63": [6.98, 1.55, 1.65], "O64": [10.22, 4.3, 7.11], "O65": [2.44, 3.2, 3.6], "O66": [2.91, 1.73, 6.24], "O67": [9.73, 9.28, 8.5], "O68": [1.78, 5.71, 10.11], "O69": [10.23, 11.03, 0.0], "O70": [3.05, 0.75, 1.72], "O71": [9.72, 6.76, 7.74], "O72": [7.91, 3.78, 5.74], "O73": [10.1, 5.19, 10.02], "O74": [3.5, 1.85, 10.62], "O75": [8.49, 0.78, 7.7], "O76": [9.36, 9.54, 5.64], "O77": [4.84, 5.41, 3.28], "O78": [4.58, 10.01, 8.48], "O79": [1.73, 8.3, 5.84], "O80": [1.09, 10.66, 4.57], "O81": [3.34, 9.27, 3.18], "O82": [6.86, 3.97, 3.11], "O83": [3.91, 4.5, 0.41], "O84": [5.89, 0.49, 10.49], "O85": [5.64, 8.46, 2.71], "O86": [1.08, 9.51, 1.84], "O87": [5.39, 2.95, 4.89], "O88": [10.1, 4.61, 4.29], "O89": [6.19, 3.38, 10.49], "O90": [7.15, 8.39, 8.21], "O91": [10.33, 7.99, -0.09], "O92": [2.65, 8.36, 9.71], "O93": [4.42, 7.64, 4.81], "O94": [6.98, 9.12, 4.89], "O95": [10.78, 1.75, 8.21], "O96": [1.06, -0.29, 10.27], "O97": [4.49, 5.06, 6.08], "O98": [8.91, 12.51, 9.95], "O99": [8.02, 9.16, -0.31], "O100": [4.52, 5.47, 9.13], "O101": [-0.42, 8.39, 3.39], "O102": [1.52, 6.6, 7.56], "O103": [5.43, 0.21, 3.24], "O104": [2.0, 4.79, 5.6], "O105": [8.94, 3.34, 11.97], "O106": [10.29, 6.02, 2.15], "O107": [8.04, 3.32, 8.59], "O108": [10.03, 7.14, 5.25], "Co109": [0.0, 3.05, 8.73]}}, "gap_in_hse06_ev": 5.55, "gap_in_r2scan_ev": 4.42, "levels": [{"charges": "+4/+3", "above_valence_edge_in_hse06_ev": 1.04, "below_conduction_edge_in_hse06_ev": 4.51, "above_valence_edge_in_r2scan_ev": 0.11, "notes_on_hse06": ["Here a carrier lies mainly on the film's atoms beyond the defect's first neighbours at charge +4, in a trap that the film has anyway or that the defect made."]}, {"charges": "+3/+2", "above_valence_edge_in_hse06_ev": 1.4, "below_conduction_edge_in_hse06_ev": 4.15, "above_valence_edge_in_r2scan_ev": 0.94}, {"charges": "+2/+1", "above_valence_edge_in_hse06_ev": 3.71, "below_conduction_edge_in_hse06_ev": 1.84, "above_valence_edge_in_r2scan_ev": 2.62}, {"charges": "+1/0", "above_valence_edge_in_hse06_ev": 4.15, "below_conduction_edge_in_hse06_ev": 1.4, "above_valence_edge_in_r2scan_ev": 3.21}], "vertical_levels": [{"from_charge": "+3", "to_charge": "+4", "above_valence_edge_in_hse06_ev": -0.8, "below_conduction_edge_in_hse06_ev": 6.35, "notes_on_hse06": ["Here it lies within the valence band."]}, {"from_charge": "+3", "to_charge": "+2", "above_valence_edge_in_hse06_ev": 2.48, "below_conduction_edge_in_hse06_ev": 3.07}, {"from_charge": "+2", "to_charge": "+3", "above_valence_edge_in_hse06_ev": 0.28, "below_conduction_edge_in_hse06_ev": 5.27}, {"from_charge": "+2", "to_charge": "+1", "above_valence_edge_in_hse06_ev": 4.78, "below_conduction_edge_in_hse06_ev": 0.77}, {"from_charge": "+1", "to_charge": "+2", "above_valence_edge_in_hse06_ev": 2.43, "below_conduction_edge_in_hse06_ev": 3.12}, {"from_charge": "0", "to_charge": "+1", "above_valence_edge_in_hse06_ev": 2.82, "below_conduction_edge_in_hse06_ev": 2.73}], "u_by_charge_in_hse06_ev": {"+2": 2.31, "+1": 0.44}, "states_in_hse06": [{"charge": "+4", "unpaired_electrons": 3, "carriers": "some trapped elsewhere in the film", "lowest_of_the_charges_tried_at_fermi_levels": "below 1.04 eV", "formation_energy_in_r2scan_ev": -4.42, "correction_included_in_hse06_ev": 1.98, "bonds_of_the_added_Co": "O at 1.93, O at 1.95, O at 1.95, O at 1.98, O at 2.34 Å", "new_bonds_between_anions": ["O43–O63 at 1.44 Å"], "atoms_with_most_spin": [{"atom": "Co109", "spin": 2.66}], "trapped_pairs": [{"what": "two holes, in a new bond", "mainly_on": [{"atom": "O43", "from_the_added_atom_angstrom": 5.1, "bonds": "O at 1.44, Hf at 2.17, Hf at 2.29, Hf at 2.42 Å"}, {"atom": "O63", "from_the_added_atom_angstrom": 5.1, "bonds": "O at 1.44, Hf at 2.25, Hf at 2.44 Å"}]}], "other_minima": [{"uncorrected_energy_over_this_in_hse06_ev": 0.64, "unpaired_electrons": 5}, {"uncorrected_energy_over_this_in_hse06_ev": 0.8, "unpaired_electrons": 3, "carriers": "on or beside the defect"}, {"uncorrected_energy_over_this_in_hse06_ev": 1.09, "unpaired_electrons": 3, "carriers": "on or beside the defect"}, {"uncorrected_energy_over_this_in_hse06_ev": 1.19, "unpaired_electrons": 5}], "unpaired_electrons_tried_in_either_method": [1, 3, 5], "starts": {"HSE06": 5, "r²SCAN": 36}, "largest_force_ev_per_angstrom": 0.013, "relaxed_positions_of_atoms_that_moved_over_0.15_angstrom": {"Hf1": [7.98, 4.43, 10.33], "Hf3": [4.86, 9.82, 4.26], "Hf4": [5.77, 4.52, 1.65], "Hf5": [9.24, 2.69, 7.01], "Hf7": [9.85, 0.75, 3.91], "Hf8": [9.59, 9.45, 1.11], "Hf13": [2.76, 9.48, 8.54], "Hf16": [0.73, 5.11, 8.69], "Hf17": [2.9, 2.83, 1.58], "Hf19": [9.73, 1.62, 1.0], "Hf20": [5.03, 0.61, 1.17], "Hf22": [1.02, 6.63, 1.07], "Hf23": [3.03, 6.82, 6.21], "Hf24": [1.35, 8.85, 3.74], "Hf28": [3.42, 3.56, 5.44], "Hf29": [8.45, 8.27, 4.13], "Hf30": [6.23, 1.67, 3.89], "Hf33": [1.6, -0.85, 1.05], "O38": [5.24, 6.54, 1.0], "O40": [11.06, 0.5, 2.18], "O41": [2.15, 3.56, 9.0], "O42": [7.93, 0.84, 4.76], "O43": [8.73, 11.46, 1.79], "O44": [10.42, 1.8, 5.58], "O45": [9.6, 2.51, 2.89], "O47": [1.82, 6.75, 3.31], "O49": [4.95, 2.51, 2.14], "O50": [7.55, 5.42, 1.2], "O52": [3.61, 10.43, 5.87], "O55": [5.53, 0.45, 5.63], "O57": [0.95, 2.19, 0.46], "O59": [2.94, 7.23, 1.2], "O62": [3.95, 7.75, 7.78], "O63": [7.26, 1.19, 1.95], "O66": [2.86, 1.9, 6.27], "O68": [1.66, 5.94, 10.32], "O69": [10.57, 10.79, -0.18], "O70": [2.98, 0.59, 1.49], "O73": [9.97, 5.05, 9.88], "O76": [9.24, 9.56, 5.74], "O77": [4.96, 5.37, 3.38], "O78": [4.53, 10.24, 8.64], "O79": [1.56, 8.14, 5.61], "O81": [3.12, 9.38, 2.98], "O82": [7.0, 3.7, 3.22], "O83": [4.0, 4.34, 0.6], "O86": [0.9, 8.66, 1.65], "O87": [5.31, 3.07, 5.05], "O91": [10.1, 7.83, -0.1], "O92": [2.68, 8.65, 10.35], "O93": [4.15, 7.79, 4.82], "O94": [6.83, 9.23, 4.9], "O96": [1.25, -0.37, 10.16], "O97": [4.56, 5.3, 6.24], "O98": [9.02, 12.32, 9.95], "O101": [-0.77, 9.26, 3.44], "O102": [1.49, 6.76, 7.72], "O103": [5.16, 0.09, 3.18], "O104": [2.06, 5.08, 5.52], "O105": [8.98, 3.34, 11.81], "O106": [10.33, 5.88, 2.02], "O108": [9.94, 7.28, 5.14], "Co109": [0.0, 3.76, 11.61]}}, {"charge": "+3", "unpaired_electrons": 4, "carriers": "on or beside the defect", "lowest_of_the_charges_tried_at_fermi_levels": "above 1.04 eV and below 1.40 eV", "formation_energy_in_r2scan_ev": -4.31, "correction_included_in_hse06_ev": 1.23, "bonds_of_the_added_Co": "O at 1.80, O at 1.87, O at 1.92, O at 1.95, O at 2.03 Å", "atoms_with_most_spin": [{"atom": "Co109", "spin": 3.1}, {"atom": "O73", "spin": 0.27, "from_the_added_atom_angstrom": 1.8, "bonds": "Co at 1.80, Hf at 2.13, Hf at 2.17 Å"}, {"atom": "O106", "spin": 0.14, "from_the_added_atom_angstrom": 2.0, "bonds": "Co at 2.03, Hf at 2.14, Hf at 2.21, Hf at 2.28 Å"}, {"atom": "O56", "spin": 0.14, "from_the_added_atom_angstrom": 2.0, "bonds": "Co at 1.95, Hf at 2.11, Hf at 2.13, Hf at 2.21 Å"}], "other_minima": [{"uncorrected_energy_over_this_in_hse06_ev": 0.66, "unpaired_electrons": 4}, {"uncorrected_energy_over_this_in_hse06_ev": 0.7, "unpaired_electrons": 4, "carriers": "some trapped elsewhere in the film"}, {"uncorrected_energy_over_this_in_hse06_ev": 1.15, "unpaired_electrons": 0}], "unpaired_electrons_tried_in_either_method": [0, 2, 4], "starts": {"HSE06": 7, "r²SCAN": 26}, "largest_force_ev_per_angstrom": 0.006, "relaxed_positions_of_atoms_that_moved_over_0.15_angstrom": {"Hf1": [8.0, 4.34, 10.35], "Hf2": [6.38, 8.32, 0.98], "Hf3": [4.82, 10.0, 4.13], "Hf8": [9.56, 9.37, 1.36], "Hf16": [0.8, 5.03, 8.71], "Hf20": [5.07, 0.84, 1.09], "Hf22": [1.08, 6.81, 1.13], "Hf23": [3.03, 6.62, 6.1], "Hf33": [1.45, -0.37, 1.51], "O37": [5.49, 10.04, 0.4], "O38": [5.28, 6.62, 1.02], "O40": [10.92, 1.13, 2.28], "O47": [1.84, 6.77, 3.27], "O50": [7.59, 5.35, 1.13], "O52": [3.41, 10.36, 5.91], "O55": [5.38, 0.2, 5.68], "O56": [1.75, 4.77, 1.64], "O57": [1.2, 2.63, 0.37], "O59": [2.98, 7.52, 1.1], "O61": [7.98, 8.29, 2.21], "O68": [1.57, 5.93, 10.38], "O69": [10.19, 10.87, 0.05], "O70": [3.0, 0.89, 1.6], "O71": [9.79, 6.76, 7.88], "O73": [10.04, 4.82, 9.98], "O76": [9.19, 9.45, 5.79], "O79": [1.61, 8.17, 5.89], "O80": [0.87, 10.54, 4.75], "O81": [2.94, 9.95, 3.0], "O85": [5.33, 8.61, 2.68], "O86": [0.97, 8.93, 1.71], "O91": [10.12, 7.8, 0.03], "O93": [3.75, 7.92, 4.59], "O94": [6.81, 9.18, 4.81], "O96": [1.04, -0.18, 10.54], "O101": [-0.53, 8.44, 3.5], "O102": [1.66, 6.49, 7.66], "O103": [5.31, 0.27, 3.14], "O104": [2.07, 4.93, 5.43], "O105": [9.09, 3.27, 11.95], "O106": [10.31, 5.79, 1.95], "Co109": [-0.04, 3.89, 11.76]}}, {"charge": "+2", "unpaired_electrons": 3, "carriers": "on or beside the defect", "lowest_of_the_charges_tried_at_fermi_levels": "above 1.40 eV and below 3.71 eV", "formation_energy_in_r2scan_ev": -3.36, "correction_included_in_hse06_ev": 0.65, "bonds_of_the_added_Co": "O at 1.89, O at 1.96, O at 1.98, O at 2.00, O at 2.20 Å", "atoms_with_most_spin": [{"atom": "Co109", "spin": 2.67}], "other_minima": [{"uncorrected_energy_over_this_in_hse06_ev": 0.3, "unpaired_electrons": 3}, {"uncorrected_energy_over_this_in_hse06_ev": 0.37, "unpaired_electrons": 3}], "unpaired_electrons_tried_in_either_method": [1, 3], "starts": {"HSE06": 5, "r²SCAN": 25}, "largest_force_ev_per_angstrom": 0.014, "relaxed_positions_of_atoms_that_moved_over_0.15_angstrom": {"Hf2": [6.39, 8.31, 0.97], "Hf3": [4.83, 9.99, 4.13], "Hf8": [9.57, 9.38, 1.36], "Hf16": [0.75, 5.03, 8.74], "Hf20": [5.06, 0.84, 1.09], "Hf22": [1.07, 6.76, 1.14], "Hf23": [3.0, 6.62, 6.1], "Hf33": [1.44, -0.37, 1.49], "O37": [5.51, 10.04, 0.4], "O38": [5.27, 6.61, 1.01], "O40": [10.93, 1.13, 2.28], "O41": [2.2, 3.52, 8.94], "O47": [1.86, 6.78, 3.31], "O50": [7.59, 5.4, 1.13], "O52": [3.41, 10.37, 5.91], "O55": [5.38, 0.18, 5.69], "O56": [1.78, 4.79, 1.69], "O57": [1.23, 2.57, 0.38], "O59": [2.97, 7.5, 1.12], "O61": [7.99, 8.29, 2.21], "O68": [1.59, 5.93, 10.38], "O69": [10.24, 10.87, 0.06], "O70": [3.0, 0.88, 1.6], "O73": [9.97, 4.98, 9.93], "O76": [9.19, 9.43, 5.81], "O79": [1.62, 8.18, 5.88], "O80": [0.88, 10.55, 4.74], "O81": [2.95, 9.94, 3.0], "O85": [5.34, 8.6, 2.67], "O86": [0.98, 8.92, 1.72], "O91": [10.13, 7.83, 0.02], "O93": [3.8, 7.91, 4.61], "O94": [6.82, 9.18, 4.81], "O96": [1.06, -0.2, 10.52], "O101": [-0.54, 8.49, 3.52], "O103": [5.32, 0.27, 3.14], "O104": [2.06, 4.92, 5.45], "O106": [10.31, 5.9, 2.04], "Co109": [-0.01, 3.85, 11.76]}}, {"charge": "+1", "unpaired_electrons": 2, "carriers": "on or beside the defect", "lowest_of_the_charges_tried_at_fermi_levels": "above 3.71 eV and below 4.15 eV", "formation_energy_in_r2scan_ev": -0.74, "correction_included_in_hse06_ev": 0.23, "bonds_of_the_added_Co": "O at 1.94, O at 2.03, O at 2.06, O at 2.09, O at 2.17 Å", "atoms_with_most_spin": [{"atom": "Co109", "spin": 2.09}], "other_minima": [{"uncorrected_energy_over_this_in_hse06_ev": 0.06, "unpaired_electrons": 2}, {"uncorrected_energy_over_this_in_hse06_ev": 0.22, "unpaired_electrons": 2}], "unpaired_electrons_tried_in_either_method": [0, 2, 4], "starts": {"HSE06": 6, "r²SCAN": 21}, "largest_force_ev_per_angstrom": 0.023, "relaxed_positions_of_atoms_that_moved_over_0.15_angstrom": {"Hf2": [6.41, 8.3, 0.99], "Hf3": [4.83, 9.97, 4.15], "Hf6": [10.0, -0.09, 9.33], "Hf8": [9.6, 9.35, 1.38], "Hf16": [0.74, 5.02, 8.79], "Hf19": [8.97, 1.4, 1.19], "Hf20": [5.04, 0.84, 1.12], "Hf22": [1.1, 6.74, 1.13], "Hf23": [2.99, 6.6, 6.09], "Hf33": [1.44, -0.38, 1.51], "O37": [5.53, 10.04, 0.43], "O38": [5.29, 6.61, 1.02], "O40": [10.93, 1.1, 2.31], "O41": [2.19, 3.53, 8.95], "O47": [1.9, 6.79, 3.38], "O50": [7.63, 5.43, 1.13], "O52": [3.41, 10.36, 5.95], "O56": [1.9, 4.88, 1.72], "O57": [1.2, 2.62, 0.41], "O59": [2.99, 7.52, 1.13], "O61": [8.01, 8.28, 2.22], "O68": [1.63, 5.96, 10.36], "O69": [10.28, 10.85, 0.09], "O70": [2.99, 0.88, 1.6], "O73": [10.0, 5.03, 10.0], "O76": [9.19, 9.42, 5.84], "O79": [1.65, 8.19, 5.9], "O80": [0.9, 10.55, 4.78], "O81": [2.96, 9.94, 3.03], "O85": [5.35, 8.59, 2.68], "O86": [0.99, 8.9, 1.76], "O91": [10.16, 7.84, 0.01], "O93": [3.83, 7.92, 4.62], "O94": [6.83, 9.17, 4.82], "O96": [1.06, -0.2, 10.54], "O98": [8.91, 12.31, 9.95], "O101": [-0.53, 8.53, 3.56], "O103": [5.31, 0.27, 3.17], "O104": [2.07, 4.88, 5.45], "O105": [8.91, 3.17, 11.9], "Co109": [-0.07, 3.85, 12.09]}}, {"charge": "0", "unpaired_electrons": 1, "carriers": "on or beside the defect", "lowest_of_the_charges_tried_at_fermi_levels": "above 4.15 eV", "formation_energy_in_r2scan_ev": 2.47, "bonds_of_the_added_Co": "O at 1.90, O at 1.92, O at 2.15, Hf at 2.73 Å", "atoms_with_most_spin": [{"atom": "Co109", "spin": 1.44}, {"atom": "Hf35", "spin": -0.12, "from_the_added_atom_angstrom": 2.7, "bonds": "O at 2.04, O at 2.05, O at 2.06, O at 2.10, O at 2.14, O at 2.17 Å"}], "other_minima": [{"uncorrected_energy_over_this_in_hse06_ev": 0.1, "unpaired_electrons": 1}, {"uncorrected_energy_over_this_in_hse06_ev": 0.18, "unpaired_electrons": 1}], "unpaired_electrons_tried_in_either_method": [1, 3], "starts": {"HSE06": 4, "r²SCAN": 21}, "largest_force_ev_per_angstrom": 0.03, "relaxed_positions_of_atoms_that_moved_over_0.15_angstrom": {"O41": [2.35, 3.5, 8.57], "O56": [1.55, 4.5, 1.68], "O73": [9.98, 5.31, 10.0], "O95": [10.79, 1.67, 8.08], "Co109": [0.0, 3.36, 10.98]}}]}